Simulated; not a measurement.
{"formula": "La2MnRh2", "space_group": "Immm", "property": "magnetic moments under pressure", "method": {"name": "r²SCAN, from cells of slightly less and more volume with the shape and atoms relaxed, at 0 K", "program": "dft", "known_error": "In our tests of r²SCAN on three strongly magnetic metals, the net moment's fall with pressure was within 12% of the measured one in two of them, but three times too small in YFe₂, and in 29 crystals whose d ln m/d ln V was 1 or more, another meta-GGA found no magnetic order in half, and typically differed by a factor of two in the rest."}, "notes": ["The remaining notes are on the crystal's structure and ground state.", "r²SCAN can give a metal moments that are too large, or that the real one lacks, and can choose the wrong order."], "caution": "The crystal's structure or ground state is in some doubt; see the notes after the results.", "values": {"log_moment_slope_with_log_volume": 0.42, "hydrostatic_bulk_modulus_GPa": 82.1}, "structure": {"cell": {"a": 4.302, "b": 5.933, "c": 8.714}, "sites": [["La", "4i", 0, 0, 0.3022], ["Mn", "2b", 0, 0.5, 0.5], ["Rh", "4g", 0, 0.2492, 0]], "relaxed_in": "r²SCAN", "starting_structure": "a guess, made by putting other elements into a known structure and scaling its cell"}, "ground_state": {"method": "r²SCAN", "program": "dft", "energy_above_hull_meV_per_atom": 40, "magnetic_order": "antiferromagnetic"}, "notes_on_the_results": {"notes": ["With 2% less and more volume (steps of 0.02 in ln V), and the shape and atoms relaxed, in the same magnetic order, the pressure changes by +1.71 and −1.58 GPa, which is a bulk modulus of 82.1 GPa. Each 1% of volume changes a by 0.26%, b by 0.39% and c by 0.35%.", "The integral of the spin density's size, which is 0.99 μB per atom, changes by −0.87% when squeezed and by +0.81% when stretched, so d ln m/d ln V is 0.42.", "The remaining notes are on the crystal's structure and ground state.", "In its magnetic order, a distortion strains the crystal by up to 0.5% and shifts atoms by up to 0.02 Å, which is averaged out in the structure that is given."]}, "run_times": {"this_property": ["r²SCAN relaxation in a fixed cell, 7 runs (10 atoms, 384 k-points, spin-polarised): from 26 s (1 step) to 54 s (3 steps) on 16 vCPUs (AMD EPYC), summing to 4.8 min."]}}